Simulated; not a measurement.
{"formula": "RbI", "space_group": "Fm-3m", "property": "the elastic constants, and the bulk, shear and Young's moduli", "method": {"name": "small strains, starting from the crystal as relaxed in BLYP", "program": "our DFT code", "run_in": "BLYP", "as_run": ["Our DFT code strained the relaxed crystal, in BLYP."], "in_general": "The cell is strained slightly along each independent direction, its atoms are relaxed, and the elastic constants are read from the stresses, in the ground state's own method and magnetic order. The moduli are Hill's means for a dense polycrystal at 0 K. They say how a perfect crystal gives at first, and nothing of when it yields or breaks. Our DFT code, VASP or ABINIT gives the forces and stresses, and our own scripts fit the constants to them. Outside our DFT code they also relax the atoms, and they correct VASP's stress for its cutoff."}, "notes": ["Our DFT code strained the relaxed crystal, in BLYP."], "values": {"bulk_modulus_in_GPa": 8, "shear_modulus_in_GPa": 5, "Young's_modulus_in_GPa": 11}, "structure": {"cell": {"a": 7.66}, "sites": [["Rb", "4a", 0, 0, 0], ["I", "4b", 0.5, 0.5, 0.5]], "relaxed_in": "BLYP", "starting_structure": "a measured one from the Crystallography Open Database"}, "notes_on_the_results": {"notes": ["Elastic constants in GPa (atoms relaxed under strains of about 1%): C₁₁ = 17.6, C₁₂ = 3.2, C₄₄ = 3.3.", "A polycrystal, by Hill's mean: bulk modulus 8.0 GPa, shear modulus 4.5 GPa, Young's modulus 11.4 GPa, Poisson's ratio 0.26."]}, "run_times": {"this_calculation": ["Our DFT code, BLYP relaxation in a fixed cell for the elastic constants, 2 runs (2 atoms, 6×6×6 k-mesh, 1 step): 5 s each on 4 vCPUs (Intel Xeon)."]}}